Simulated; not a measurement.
{"material": "amorphous Al₆₆Ta₂₁Hf₁₃ oxide", "nominal_atomic_percent": {"Al": 23.78, "Hf": 4.68, "O": 63.96, "Ta": 7.57}, "how_its_cells_were_made": "The learned potential PET-MAD-S 1.6 cooled 6 melts of about 99 atoms (starting temperature 3200 to 4200 K) at 70 to 92 K/ps, with its pressure corrected to DFT's, to 45% of their starting temperature, and then to 300 K in a few ps. VASP, in r²SCAN+rVV10 without spin, then relaxed each glass's atoms and volume at 0 K. Springs kept the hot anions from pairing. So fast a quench leaves more disorder than a real glass has, and the composition may really crystallise or unmix.", "cell": "Number 1 of 6. One cell's values scatter about the glass's.", "atoms_in_the_cell": {"Al": 23, "Hf": 5, "O": 62, "Ta": 7}, "structure": {"method": "A learned potential's quench, last relaxed in r²SCAN+rVV10 by our DFT code.", "cubic_cell_side_angstrom": 10.193, "positions_angstrom": {"Al": [[9.26, 8.34, 0.09], [9.1, 9.41, 7.0], [7.68, 6.3, 4.5], [5.8, 1.46, 2.86], [5.06, 7.13, 2.84], [2.85, 8.15, 4.1], [6.3, 9.43, 1.1], [6.26, 6.42, 7.32], [9.07, 2.31, 0.51], [5.07, 4.0, 1.48], [7.94, 3.44, 3.27], [1.94, 3.82, 1.1], [9.34, 5.2, 0.65], [2.55, 5.78, 8.81], [8.48, 0.24, 2.63], [0.65, 0.48, 4.9], [0.04, 8.09, 3.05], [7.84, 0.3, 9.13], [4.7, 0.76, 9.83], [2.99, 2.93, 3.59], [7.61, 1.45, 6.01], [5.21, 6.39, 0.26], [4.53, 8.41, 8.18]], "Hf": [[3.66, 0.58, 5.53], [9.18, 6.17, 7.83], [6.85, 3.48, 8.88], [1.58, 8.28, 7.33], [5.64, 3.52, 5.31]], "O": [[9.56, 1.76, 5.47], [5.8, 7.78, 1.3], [0.58, 9.97, 6.56], [3.45, 8.19, 2.34], [9.57, 0.71, 9.93], [1.89, 1.99, 4.84], [2.64, 4.17, 9.66], [8.24, 0.78, 7.5], [1.39, 7.0, 3.36], [4.45, 1.87, 3.96], [6.78, 10.14, 3.1], [1.99, 0.04, 1.4], [4.04, 6.74, 4.25], [6.93, 4.73, 4.23], [9.86, 7.76, 6.78], [0.79, 2.53, 0.6], [5.83, 0.57, 5.9], [3.79, 4.22, 4.56], [2.12, 9.74, 4.45], [8.74, 1.94, 2.25], [7.45, 1.86, 9.95], [2.87, 4.68, 7.36], [8.15, 9.34, 1.17], [1.42, 4.92, 5.15], [3.33, 7.08, 7.75], [6.85, 2.96, 6.87], [9.16, 6.81, 3.65], [8.91, 6.63, 9.97], [8.07, 9.59, 5.5], [7.35, 5.32, 8.22], [9.86, 9.77, 3.53], [0.97, 6.47, 8.47], [8.81, 3.87, 9.87], [9.76, 4.36, 7.15], [6.49, 7.49, 3.91], [6.15, 9.87, 9.43], [7.11, 2.21, 4.41], [3.84, 9.14, 9.82], [1.46, 2.41, 7.48], [8.85, 4.69, 2.25], [0.41, 8.16, 1.28], [5.17, 5.33, 6.38], [0.83, 5.3, 1.25], [4.88, 5.65, 1.96], [2.21, 7.39, 5.64], [2.95, 1.31, 9.34], [4.07, 2.46, 6.52], [5.63, 4.63, 10.09], [7.72, 6.62, 6.22], [5.18, 0.65, 1.36], [3.22, 6.65, 0.11], [1.29, 9.12, 9.3], [5.57, 7.08, 8.88], [9.46, 4.04, 4.43], [3.44, 9.61, 7.19], [5.69, 8.13, 6.73], [6.32, 3.07, 2.25], [1.52, 3.71, 2.91], [5.0, 2.37, 8.99], [4.48, 9.22, 4.46], [3.53, 3.19, 1.79], [8.62, 8.87, 8.71]], "Ta": [[2.49, 8.31, 0.74], [3.19, 2.9, 8.13], [1.29, 0.77, 10.09], [3.28, 5.75, 5.71], [6.29, 9.02, 5.18], [0.45, 3.29, 5.95], [0.4, 5.22, 3.32]]}}, "density": {"method": "The volume that VASP's r²SCAN+rVV10 gave after the learned potential's quench.", "known_error": "It was 4% from the measured density (root mean square) in 45 oxide glasses and dense films.", "g_per_cm3": 5.91}, "thermal_conductivity": {"method": "Calculated by the harmonic theory of Allen and Feldman, in r²SCAN+rVV10 without spin, by our plane-wave PAW DFT code. That relaxed the cell's atoms again at its volume, to 0.003 eV/Å, and found its force constants by perturbation theory, at 500 eV and Γ. They were interpolated to 4×4×4 wavevectors, with the long-ranged forces of the Born charges. A mode's diffusivity sums its couplings to the others by the heat flux, and we gave that sum's delta function a Gaussian's standard deviation of 1.4 meV, which is four spacings of the lower half of the modes. The modes have Bose–Einstein statistics, and the structure is frozen at every temperature. Anharmonicity, the long free paths of sound waves, any electrons' heat and a film's interfaces are left out.", "known_error": "It usually reads low, and it failed its check on films. For about 55 bulk oxide glasses at room temperature, it gave a median 0.8 of the measured value, and 0.65 to 1.1 for eight in ten. About a quarter of those were measured as diffusivities, which we multiplied by our own heat capacities. For 19 oxide and nitride films the median was 0.8 too, but that range was 0.5 to 1.6, and it predicted the changes between one laboratory's films no better than assuming none. In–Zn and In–Ga–Zn oxides read 0.45 to 0.75, and no oxide of Hf or Zr could be checked. Other temperatures are nearly unchecked, and the cold values can be much lower still, as Si₃N₄'s was at 100 K.", "at_300_k_w_per_m_k": 1.08, "along_x_y_and_z_at_300_k_w_per_m_k": [1.05, 1.14, 1.05], "by_temperature_w_per_m_k": {"100 K": 0.4, "150 K": 0.63, "200 K": 0.821, "250 K": 0.968, "300 K": 1.08, "400 K": 1.22, "500 K": 1.3, "600 K": 1.36}}, "dielectric_response": {"method": "Perturbation theory in r²SCAN+rVV10 by our DFT code, on a shifted 2×2×2 mesh, with the ions' part from the harmonic modes at Γ. One soft mode can dominate that part in a cell.", "known_error": "These weren't themselves checked against measurements. In 356 oxide cells both constants were a median 2% above those of a method in VASP, whose static constant erred by about 25% against measured oxides. That one was 1.6 to 1.8 times too high for five of nine films with much La or Zr, and only 0.4 to 0.6 of the four highest measured constants, those of Nb₂O₅, SrTa₂O₆, LaLuO₃ and a bismuth borate.", "electronic_dielectric_constant": 3.64, "static_dielectric_constant": 14.4, "mean_born_charges_e": {"Al": 3.01, "Hf": 4.8, "O": -2.13, "Ta": 5.55}}, "run_times": ["r²SCAN+rVV10 relaxation, perturbation theory with a field and Allen–Feldman sums in our DFT code (97 atoms): 359 s on 16 vCPUs (AMD EPYC)."]}